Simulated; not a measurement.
{"formula": "Ba2CoSi2O7", "space_group": "C2/c", "property": "effective masses", "method": {"name": "r²SCAN+U without spin–orbit coupling or phonons, as the bare bands' conductivity masses, averaged over each edge's carriers at 300 K", "program": "The DFT code and BoltzTraP2 26.3.1"}, "notes": ["A carrier's mass is the harmonic mean over directions.", "The distance to the next band is the least at one k-point, among the states within 0.1 eV of the edge.", "The moments are held in their order, which a real crystal may have lost at 300 K. Another order, even of nearly the same energy, can halve or double a heavy mass.", "Values are capped at 50 mₑ. A heavier mass is only rough, and the interpolation's noise can make it far too light.", "These masses can depend strongly on the U, and with the same U two codes differed by a quarter in one of our tests. Real carriers in such a crystal may hop as small polarons, which are left out.", "Coordinates of k are in the reciprocal axes of the conventional cell.", "The remaining notes are on the crystal's structure and ground state.", "In our tests on oxides, the gap in r²SCAN with a U missed measured ones by 0.5 eV on average, and was about as often too wide as too narrow.", "r²SCAN+U can choose the wrong magnetic order, or give one to a crystal that really has none."], "caution": "Some of these results are doubtful; see the notes after them.", "structure": {"cell": {"a": 8.469, "b": 10.742, "c": 8.485, "beta": 111.44}, "sites": [["Ba", "8f", 0.2265, 0.0419, 0.4737], ["Co", "4e", 0, 0.7423, 0.25], ["Si", "8f", 0.1135, 0.2823, 0.1378], ["O", "4e", 0, 0.3332, 0.25], ["O", "8f", 0.0272, 0.353, 0.9565], ["O", "8f", 0.1099, 0.1329, 0.1321], ["O", "8f", 0.2001, 0.1563, 0.7637]], "relaxed_in": "r²SCAN+U (U = 2.3 eV on Co)", "starting_structure": "a measured one from the Crystallography Open Database"}, "values": {"electron_mass_mₑ": 19, "electron_masses_by_direction_mₑ": {"at 8° from c": 11, "at 8° from the normal to the bc plane": 22, "along b": 38}, "electron_density_of_states_mass_mₑ": 9.0, "effective_density_of_conduction_states_at_300_K_per_cm3": 6.8e+20, "conduction_bottom_at": "Γ", "distance_to_the_next_conduction_band_of_its_spin_eV": 0.01, "hole_mass_mₑ": 37, "hole_masses_by_direction_mₑ": {"at 27° from c": 19, "at 27° from the normal to the bc plane": 37, "along b": "over 50"}, "hole_density_of_states_mass_mₑ": 20, "effective_density_of_valence_states_at_300_K_per_cm3": 2.3e+21, "valence_top_at": "zone-boundary point k = (0.5, 0.5, −0.5)", "distance_to_the_next_valence_band_of_its_spin_eV": 0.42}, "ground_state": {"method": "r²SCAN+U", "program": "dft", "energy_above_hull_meV_per_atom": 0, "magnetic_order": "antiferromagnetic"}, "notes_on_the_results": {"notes": ["Holes, whose edge lies at the zone-boundary point k = (0.5, 0.5, −0.5): 19.3 mₑ at 27° from c, 37.2 at 27° from the normal to the bc plane and 690 along b, with a harmonic mean of 37.4. Their density-of-states mass, with all bands and valleys, is 20.4 mₑ. At the edge's own wavevector, the next band of its spin lies 0.52 eV lower. Among the states within 0.1 eV of the edge, that vertical distance falls to about 0.42 eV."], "on_the_method": {"known_error": "We have no test on magnets or on bands as narrow as its electrons' and holes', whose masses depend strongly on the functional and the U, and whose real carriers often hop as small polarons."}}, "run_times": {"this_property": ["r²SCAN+U single point with band energies, 6 runs (24 atoms, 120 k-points, spin-polarised): from 46 s (bands at 44 k-points) to 3.2 min (bands at 320 k-points) on 16 vCPUs (AMD EPYC), summing to 10 min.", "BoltzTraP2, band interpolation and Boltzmann transport (24 atoms, 12 bands, 415 irreducible k-points): 25 s on 4 vCPUs (AMD EPYC).", "Together these used 2.7 vCPU-hours."]}}